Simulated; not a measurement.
{"formula": "VMoO5", "space_group": "P4/n", "property": "a magnetic insulator's quasiparticle gap, and each spin's band edges", "method": {"name": "spin-polarised G₀W₀, starting from the crystal as relaxed in r²SCAN+U+rVV10 (U = 1 eV on V and 2.7 eV on Mo)", "program": "VASP 6.6.1; our DFT code", "settings": {"start": "r²SCAN+U"}, "as_run": ["The shifts are those of like states in self-consistent r²SCAN+U, at the edges' k-points and others near them in energy. That run has a U of 4 eV, starts from the collinear filling of the d orbitals, and tries no other."], "by_quantity": ["band gap, least direct gap: G₀W₀ from r²SCAN+U", "band gap: G₀W₀ from r²SCAN+U with spin–orbit coupling"], "spin_orbit_shift_from": {"band gap": "r²SCAN+U"}, "in_general": "One step of many-body perturbation theory corrects each spin's band edges, in the ground state's magnetic order. Multiplets and phonons are left out, as is spin–orbit coupling unless named. Against 15 magnets' measured, mostly optical gaps, G₀W₀ from r²SCAN missed by 0.35 eV on average. From HSE06 it was near for Mn²⁺, and otherwise 0.8–1.8 eV too wide. In one more, nearly gapless in r²SCAN, both were far too narrow. VASP calculates every self-energy. Our own scripts extrapolate its results in mesh and basis, carry the basis's effect from state to state by a fit, interpolate between k-points, and add spin–orbit shifts from r²SCAN+U, or else PBEsol+U.", "caveats": ["In tests on several magnets, a second GW code with other pseudopotentials gave gaps up to 0.6 eV wider or narrower, which the stated numerical error doesn't cover."]}, "structure": {"origin_choice": 2, "cell": {"a": 6.552, "c": 4.127}, "sites": [["V", "2c", 0.25, 0.25, 0.3434], ["Mo", "2a", 0.25, 0.75, 0], ["O", "2c", 0.25, 0.25, 0.7325], ["O", "8g", 0.0367, 0.6911, 0.7563]], "relaxed_in": "r²SCAN+U+rVV10 (U = 1 eV on V and 2.7 eV on Mo)", "starting_structure": "a measured one from the Crystallography Open Database"}, "values": {"band_gap_by_G₀W₀_from_r²SCAN+U_in_eV": 2.71, "least_direct_gap_within_one_spin_by_G₀W₀_from_r²SCAN+U_in_eV": 2.71, "splitting_of_the_conduction_edge_between_the_spins_by_G₀W₀_from_r²SCAN+U_in_eV": 0, "splitting_of_the_valence_edge_between_the_spins_by_G₀W₀_from_r²SCAN+U_in_eV": 0, "edges_in_opposite_spins_by_G₀W₀_from_r²SCAN+U": false, "band_gap_of_the_r²SCAN+U_run_from_which_G₀W₀_starts_in_eV": 1.81, "margin_from_the_conduction_edge_up_to_the_lowest_empty_d_level_by_G₀W₀_from_r²SCAN+U_in_eV": 0, "band_gap_by_G₀W₀_from_r²SCAN+U_with_spin–orbit_coupling_in_eV": 2.7, "splitting_of_the_conduction_edge_between_the_spins_by_G₀W₀_from_r²SCAN+U_with_spin–orbit_coupling_in_eV": 0, "margin_from_the_conduction_edge_up_to_the_lowest_empty_d_level_by_G₀W₀_from_r²SCAN+U_with_spin–orbit_coupling_in_eV": 0}, "notes_on_the_results": {"notes": ["G₀W₀ from r²SCAN+U, by VASP, on its structure and magnetic order from r²SCAN+U+rVV10, with the screening's full dependence on frequency and without spin–orbit coupling or phonons. The start has a U of 2.7 eV on Mo and 1 eV on V, on which the result depends. G₀W₀'s self-energy takes that term's place.", "Band gap by G₀W₀: 2.71 eV, direct, at M. Other k-points, in another valley or along a flat band, lie so near an edge in energy that whether the gap is direct is too close to tell.", "By their charge within the atoms' spheres, the states at the top are 72% V d and 10% O p, and those at the bottom 40% V d, 26% Mo d and 15% O p. In these runs r²SCAN+U's own gap is 1.81 eV. The electrons' permittivity ε∞, in the RPA on r²SCAN+U's orbitals, is 4.4 on the finest mesh. The quasiparticles' weights Z are 0.70 at the top and 0.74 at the bottom.", "Convergence: meshes of 8 and 12 k-points, with the screening and the empty bands cut off at 100 eV, put the two edge states 2.84 eV apart. Extrapolating the mesh changes that by +0.02 eV, and extrapolating the basis by −0.15 eV. These steps are numerical, and only their sum is G₀W₀'s gap. The basis's effect was found on a coarse mesh, with cutoffs of up to 330 eV, and carried to these states by a fit on their orbitals. The gap's numerical error is about ±0.08 eV, mostly from the basis.", "With spin–orbit coupling and the spins along c, the gap is 2.70 eV. The shifts are those of like states in self-consistent r²SCAN+U, at the edges' k-points and others near them in energy. That run has a U of 4 eV, starts from the collinear filling of the d orbitals, and tries no other."], "on_the_method": {"caveats": ["The gap's numerical error is about ±0.08 eV, mostly from the basis."], "uncertainty_of_the_calculation": {"band gap": "0.08 eV"}}}, "run_times": {"this_calculation": ["Our DFT code, r²SCAN+U+rVV10 single point with band energies (14 atoms, 192 k-points, bands at 2 k-points, spin-polarised): 18 s on 16 vCPUs (AMD EPYC)."]}}